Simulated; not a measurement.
{"formula": "Ni3Au2In2", "space_group": "R-3m", "property": "plasma frequency and Fermi velocity", "method": {"name": "r²SCAN", "program": "The DFT code and BoltzTraP2 26.3.1", "known_error": "In our tests on 28 metals, its plasma frequencies missed the measured ones by 13% in the median and were mostly too high, most of all in the magnets Fe and FeSn, at 1.7 and 2.6 times the measured."}, "notes": ["BoltzTraP2 interpolated the bands from 213 irreducible k-points. The sums over the Fermi surface are at 300 K, without spin–orbit coupling. The plasma frequency is Drude's, unscreened. All electrons are taken to have one mean free path λ, which isn't calculated. Correlations that make electrons heavier are left out."], "values": {"plasma_frequency_eV": 5.76, "rms_fermi_velocity_1e5_m_per_s": 6.1, "resistivity_times_mean_free_path_1e-16_ohm_m2": 9.22, "lowest_plasma_frequency_eV": 5.61, "highest_plasma_frequency_eV": 5.84, "resistivity_times_mean_free_path_along_best_axis_1e-16_ohm_m2": 9.18, "resistivity_times_mean_free_path_along_worst_axis_1e-16_ohm_m2": 9.29}, "structure": {"cell": {"a": 4.342, "c": 20.233}, "sites": [["Ni", "3a", 0, 0, 0], ["Ni", "6c", 0, 0, 0.2589], ["Au", "6c", 0, 0, 0.1301], ["In", "6c", 0, 0, 0.3897]], "relaxed_in": "r²SCAN", "starting_structure": "a calculated one from the Alexandria database"}, "ground_state": {"method": "r²SCAN", "program": "dft", "energy_above_hull_meV_per_atom": 108, "magnetic_order": "none"}, "notes_on_the_results": {"notes": ["The plasma frequency is 5.84 eV in the ab plane and 5.61 along c, with a root mean square of 5.76. On their own k-mesh, these sums have 0.54 states per eV and atom at the Fermi level.", "The resistivity times λ is 9.18 × 10⁻¹⁶ Ω m² in the ab plane and 9.29 along c, with a harmonic mean of 9.22."]}, "run_times": {"this_property": ["r²SCAN single point with band energies, 2 runs (7 atoms, 500 k-points): 15 s (bands at 213 k-points) and 20 s (bands at 98 k-points) on 4 vCPUs (AMD EPYC).", "r²SCAN single point with band energies (7 atoms, 500 k-points, bands at 320 k-points): 7 s on 16 vCPUs (AMD EPYC).", "BoltzTraP2, band interpolation and Boltzmann transport, 2 runs (7 atoms, 5 bands): 10 s (98 irreducible k-points) and 11 s (213 irreducible k-points) on 4 vCPUs (AMD EPYC).", "Together these used 5.6 vCPU-minutes."]}}